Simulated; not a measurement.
{"formula": "Yb2MgReO6", "space_group": "P2_1/c", "property": "electric field gradients and quadrupole couplings", "method": {"name": "r²SCAN", "program": "dft", "known_error": "In our tests on 74 crystals, none a known magnet or with a U, 83 quadrupole couplings lay typically 10% from the measured ones, but small ones can be far off, and in four salts with nearly degenerate d orbitals Fe's Mössbauer splittings were mostly 1.6 to 3 times too large."}, "notes": ["The gradients are for atoms at rest. Vzz is the tensor's principal value of largest size. A coupling is the size of eQVzz/h, for the isotope's tabulated quadrupole moment Q (Stone, IAEA, INDC(NDS)-0833, 2021). A site's number counts its element's sites in the structure's order. The gradients are calculated with harder PAW data than usual, which can change the gradients at elements other than Re by about a tenth.", "Spin–orbit coupling is left out, which can move the gradients at and beside Yb and Re. In our tests it moved some heavy elements' by next to nothing, and Bi's in Bi₂Se₃ by over half.", "The gradients are those of the magnetic state, whose order, uneven filling of the orbitals or slight distortion can give a site a gradient or an asymmetry that the structure's symmetry forbids. Where it makes a site's atoms differ, the largest is given. An NQR line leaves out the hyperfine field of that order, which would split it.", "The remaining notes are on the crystal's structure and ground state.", "r²SCAN binds trivalent Yb too weakly, by about 0.6 eV for each Yb atom beyond its usual error, and divalent YbCl₂ by 0.4, in our tests against measurement. It also puts Yb's filled 4f levels too high, which narrows the gap of a compound of divalent Yb or closes it.", "The magnetic orders were compared without spin–orbit coupling, which is strong on Re, and can change which is lowest.", "r²SCAN can give a metal moments that are too large, or that the real one lacks, and can choose the wrong order."], "caution": "Some of these results are doubtful; see the notes after them.", "values": {"sites": {"Yb": {"Vzz_1e21_V_per_m2": null}, "Mg": {"Vzz_1e21_V_per_m2": -0.25, "asymmetry": 0.78, "isotope": "25Mg", "quadrupole_coupling_size_MHz": 1.22, "highest_NQR_line_MHz": 0.335}, "Re": {"Vzz_1e21_V_per_m2": 5.78, "asymmetry": 0.35, "Vzz_axis": "at 54° to its shortest bond (to O)", "isotope": "187Re", "quadrupole_coupling_size_MHz": 271, "highest_NQR_line_MHz": 79.5}, "O1": {"Vzz_1e21_V_per_m2": 3.1, "asymmetry": 0.98, "isotope": "17O", "quadrupole_coupling_size_MHz": 1.92, "highest_NQR_line_MHz": 0.51}, "O2": {"Vzz_1e21_V_per_m2": 3.83, "asymmetry": 0.86, "isotope": "17O", "quadrupole_coupling_size_MHz": 2.37, "highest_NQR_line_MHz": 0.642}, "O3": {"Vzz_1e21_V_per_m2": 3.92, "asymmetry": 0.45, "isotope": "17O", "quadrupole_coupling_size_MHz": 2.43, "highest_NQR_line_MHz": 0.703}}}, "structure": {"cell": {"a": 5.305, "b": 5.614, "c": 9.321, "beta": 124.76}, "sites": [["Yb", "4e", 0.2303, 0.0679, 0.7519], ["Mg", "2a", 0, 0, 0], ["Re", "2d", 0.5, 0, 0.5], ["O", "4e", 0.14, 0.193, 0.4413], ["O", "4e", 0.2545, 0.702, 0.4402], ["O", "4e", 0.3696, 0.0412, 0.2551]], "relaxed_in": "r²SCAN", "starting_structure": "a guess, made by putting other elements into another crystal's structure, and relaxing or resizing it with learned potentials"}, "ground_state": {"method": "r²SCAN", "program": "dft", "energy_above_hull_meV_per_atom": 29, "magnetic_order": "ferrimagnetic"}, "notes_on_the_results": {"notes": ["In 10²¹ V/m², Vzz comes out as +12.8 (asymmetry 0.81) at Yb. That isn't given as a value, since the f shell may be partly filled, and this calculation can't be relied on for which of its orbitals are filled.", "At Mg, O1, O2 and O3, a coarser mesh of k-points may change the gradient by up to a quarter, or by 0.04 × 10²¹ V/m² where it is small.", "Where the asymmetry is near 1, Vzz's sign and axis say little.", "The remaining notes are on the crystal's structure and ground state.", "With an open 4f shell on Yb, the crystal may really have a gap: in our tests r²SCAN left none in NaYbS₂, to which HSE06 gave 2.2 eV."]}, "run_times": {"this_property": ["r²SCAN single point with electric field gradients, 2 runs (20 atoms, spin-polarised, 800 eV cutoff): 6.2 min (392 k-points) and 20 min (840 k-points) on 16 vCPUs.", "r²SCAN single point (20 atoms, 420 k-points, spin-polarised): 5.5 min on 32 vCPUs (Intel Xeon).", "Together these used 10 vCPU-hours."]}}